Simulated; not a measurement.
{"formula": "Be2SnSiAs4", "space_group": "I-4", "property": "point defect", "of": {"defect": "Si on Sn's site"}, "method": {"name": "r²SCAN supercell at one k-point, searched from several starting structures in PBEsol, corrected for its size, and set against HSE06's band edges", "program": "VASP 6.6.1, with our DFT code for the band edges and the permittivity, and pydefect 0.10.1 for the correction"}, "notes": ["Charges from +2 to −2 were calculated, in a supercell of 48 atoms whose images lie 10.2 Å apart. There, at one mean-value k-point, away from Γ, VASP relaxed 15 defect structures with PBEsol, and then, with r²SCAN, the best at each charge that the defect held. A relaxation stops, often at its first step in the second functional, once it is predicted to gain under 4 meV more in the first or 8 meV in the second, and that gain is counted. One that runs out of steps may have up to 50 meV left. The size correction (after Kumagai and Oba) uses a static permittivity of 12.0 to 12.1 by axis.", "An electron that might trap itself beside it wasn't sought. Only the nearest neighbours are listed, so longer bonds may be left out.", "The remaining notes are on the crystal's structure and ground state.", "With spin–orbit coupling a gap in r²SCAN is usually too narrow, so it needn't be nearer the real one than the gap without."], "values": {"host_band_gap_eV": 1.31, "stable_charges": [0], "transition_levels": [], "formation_energy_with_fermi_level_at_valence_band_top_eV": {"0": 0.03}, "formation_energy_with_fermi_level_in_mid_gap_eV": 0.03, "growth_for_these_energies": {"favours_the_defect": "most", "chemical_potentials_from_elements_at_0_K_eV": {"Si": -0.18, "Sn": 0.0}, "in_equilibrium_with": ["the phases into which the crystal would decompose, in its place", "solid BeSiAs₂ from the Materials Project", "solid BeSnAs₂ from the Materials Project"]}}, "structure": {"cell": {"a": 5.475, "c": 10.974}, "sites": [["Be", "2a", 0, 0, 0], ["Be", "2c", 0, 0.5, 0.25], ["Sn", "2b", 0, 0, 0.5], ["Si", "2d", 0, 0.5, 0.75], ["As", "8g", 0.2164, 0.23, 0.1322]], "relaxed_in": "r²SCAN", "starting_structure": "a calculated one from the Open Quantum Materials Database"}, "ground_state": {"method": "r²SCAN", "program": "our DFT code", "energy_above_hull_meV_per_atom": 14, "magnetic_order": "none"}, "notes_on_the_results": {"notes": ["Aligned by the mean electrostatic potential, HSE06's valence-band top lies 0.21 eV below r²SCAN's, and its conduction-band bottom 0.15 eV above r²SCAN's, whose gap is 0.95 eV with the supercell's settings. These values leave out spin–orbit coupling, which narrows the ground state's gap by 0.10 eV. Unless it is said below, a deep level stays put while those edges move, so its depth changes by that edge's shift.", "The defect is neutral at every Fermi level, with no level in the gap.", "At a charge of 0, it has 4 As at 2.39 Å, where Sn had 4 As at 2.59 Å.", "These energies put the crystal 14 meV per atom above its competing phases of other formulas, which is within the functional's error, so it is taken as level with them, which narrows the chemical potentials' range or fixes them.", "The remaining notes are on the crystal's structure and ground state.", "At its size, the gap in r²SCAN is typically 20 to 40% too narrow, by our tests, and can be under half the real one."], "on_the_method": {"known_error": "This sort of defect wasn't checked systematically, but donors' levels deeper than 0.1 eV were 0.4 eV from measured ones on average, and anion vacancies' 0.6 eV; formation energies were 0.5 eV off for Schottky and Frenkel pairs, nearly all in halides, and a like calculation of neutral oxygen vacancies was 0.8 eV off."}}, "run_times": {"this_property": ["Our DFT code, r²SCAN single point (8 atoms, 75 k-points): 7 s on 4 vCPUs (AMD EPYC).", "Our DFT code, HSE06 single point with band energies (8 atoms, 5×5×5 k-mesh, bands at 4 k-points): 92 s on 16 vCPUs (AMD EPYC).", "Our DFT code, r²SCAN single point with band energies (8 atoms, 128 k-points, bands at 4 k-points): 9 s on 4 vCPUs (AMD EPYC).", "Our DFT code, r²SCAN DFPT Γ-point phonons, permittivity and Born charges with their ground state (8 atoms, 128 k-points, 432-point k-mesh for the density and further k-points of its own for the field's response): 82 s on 16 vCPUs (AMD EPYC).", "pydefect, finite-size charge corrections, 12 runs: 2 s each on 4 vCPUs, summing to 24 s.", "Its runs, timed or not, include those on the perfect crystal, and any on an element, but not those behind its hull of competing phases."]}}